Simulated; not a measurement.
{"material": "amorphous SiO₂/largely crystalline HfO₂ with an oxide layer of 75% Pm and 25% W", "family": "dipole layers between amorphous silica and largely crystalline hafnia", "design": {"dopant": "W", "codopant": "Pm", "share": 75}, "added_cations_1e14_per_cm2": {"Pm": 5.44, "W": 1.81}, "method": "Learned potentials made this structure. NEP89 quenched the two films, and PET-MAD relaxed them, and then, with every mass set to 25 u, melted the middle of the stack at 5000 K, held it at 3200 K for 4.5 ps, cooled it to 1400 K in 9 ps and then to 100 K, and relaxed it. r²SCAN in our DFT code at 500 eV (PAW, Γ point, dipole correction) then relaxed it for up to 12 steps, towards 0.12 eV/Å. Atoms tagged 0 stayed where the potentials put them, and those tagged 2 moved as one body. The undoped stacks' and crystalline oxides' values were calculated beforehand in our DFT code, with the same PAW files. A threshold shift is the vacuum step of a blank, which is the same stack with a layer of HfO₂, less this stack's. The learned potential is poor for open 4f shells, so it melted La in place of Pm, and only the DFT relaxation tells the two apart. There Pm is trivalent, with its 4f electrons held in the core, so their levels are left out of the gap.", "check_against_measurements": "This method missed its check: for six elements, differences between mean shifts were 0.32 V off, where 0.25 was allowed and predicting no change gives 0.44. That supports a large change's direction, and not its size. The other quantities are unchecked. No measured shift was compared for Pm. No measured shift was compared for W.", "limits": "There is no silicon channel, gate metal or fixed charge, and the layer was put at the interface by hand. The potentials have no explicit long-range electrostatics. PET-MAD's energies favour large dipoles more than r²SCAN's do, so it probably exaggerates differences between layers. The slab's free faces can set its gap. The melt's height is fixed by an assumed volume for each oxide, which the added thickness mostly repeats.", "note": "This is one small glass. Its step scatters from glass to glass by 0.6 to 1.2 V, depending on the layer, so only the mean of many is a prediction. A state's shares are as our DFT code divides it among the atoms, and another division would give other shares.", "caution": "Some of these results are doubtful; see the notes after them.", "zero_of_the_shifts": "The blank only adds HfO₂ to HfO₂, which should shift nothing, yet its vacuum step lies 0.26 ± 0.05 V from that of the stack with no layer, for an unknown cause. So the zero of these shifts is unsure by about that much, and those from the blank were mostly more negative than the measured ones.", "threshold_shift_of_all_cells_V": {"mean": -0.418, "standard_error": 0.075, "cells": 128, "mean_from_the_stack_with_no_layer": -0.153}, "r2SCAN": {"vacuum_step_hafnia_less_silica_eV": -0.453, "slab_gap_eV": 3.455, "highest_filled_state_shares": {"Si": 0.01, "O": 0.95, "Hf": 0.01, "Pm": 0.01, "W": 0.01}, "lowest_empty_state_shares": {"Si": 0.02, "O": 0.4, "Hf": 0.02, "Pm": 0.01, "W": 0.56}, "threshold_shift_V": -1.949, "largest_force_left_eV_per_angstrom": 1.15, "dopants": {"Pm": {"effective_coordination_number": 5.09, "oxygen_bond_angstrom": 2.361, "share_of_its_oxygens_on_Si": 0.68, "share_of_its_oxygens_on_Hf": 0.36}, "W": {"effective_coordination_number": 4.76, "oxygen_bond_angstrom": 1.85, "share_of_its_oxygens_on_Si": 0.3, "share_of_its_oxygens_on_Hf": 0.5}}, "Si_O_Si_bridges": 36, "oxygens_on_one_Si": 23, "O_O_bonds": 0}, "structure_from_the_learned_potentials": {"cell_angstrom": [10.5, 10.5, 30.0], "elements": "Si O O O O O Si Si Si O O Si O O O O Si O Si O O Si Si O O O Si O O Si O O Si Si O Si O Si O O Si Si Si O O O O O Si O O O O O O O O O Si O O O Si O Si O Si O O O Si O Hf Hf Hf O O O O O O O O O O O O Hf Hf Hf O O Hf Hf Hf O Hf Hf O Hf Hf O O O O O Hf O O O Hf Hf O Hf O O O Hf O Hf O O O O O O O O Hf O O O O O O Hf Hf Hf O Hf O O O O O O O O O O Pm O Pm Pm W Pm O O Pm O O W O O O Pm O", "tags": "11100010111010010101100000010100011110001100100101010010101101101001010122221122211221111112112221212121112211112111221221111222221221212221112211111111111111111111111", "positions_angstrom": [[7.84, 4.964, 11.24], [8.949, 5.27, 10.057], [3.943, 0.109, 9.682], [1.648, 9.165, 5.762], [3.771, 7.743, 5.385], [7.476, 1.032, 6.026], [3.274, 8.958, 13.569], [8.667, 5.42, 8.439], [4.222, 2.914, 17.528], [9.921, 0.248, 13.736], [6.341, 2.47, 13.949], [5.131, 8.196, 6.172], [10.03, 7.024, 12.698], [7.151, 5.95, 8.319], [3.136, 3.356, 7.328], [8.148, 8.872, 12.649], [9.757, 3.975, 6.416], [2.028, 2.886, 11.567], [4.71, 3.02, 7.3], [2.143, 8.838, 12.392], [1.844, 4.416, 9.427], [0.182, 9.459, 6.378], [2.316, 7.725, 6.081], [6.136, 0.165, 8.048], [9.752, 8.157, 6.041], [8.655, 4.036, 7.605], [6.038, 0.501, 6.488], [0.764, 4.322, 18.479], [9.465, 2.635, 5.611], [2.41, 4.3, 10.986], [4.958, 1.707, 6.362], [1.26, 6.576, 5.662], [10.224, 6.617, 6.226], [0.691, 4.684, 16.85], [2.697, 9.305, 15.018], [5.323, 3.508, 10.299], [7.774, 10.439, 14.836], [5.891, 5.716, 7.33], [1.317, 1.88, 8.629], [0.708, 3.971, 7.133], [5.272, 9.923, 9.225], [6.99, 2.375, 12.507], [0.189, 0.71, 8.788], [9.818, 6.382, 7.798], [8.888, 2.312, 15.602], [0.458, 9.828, 7.954], [9.933, 0.17, 5.663], [5.831, 2.373, 11.32], [9.016, 1.282, 6.379], [4.062, 4.376, 10.81], [6.062, 6.858, 6.156], [0.335, 0.235, 10.309], [9.345, 1.273, 8.0], [4.539, 5.926, 8.221], [3.47, 7.517, 10.03], [2.402, 7.455, 7.691], [8.027, 3.636, 12.135], [9.585, 5.311, 5.488], [8.414, 10.34, 13.286], [6.42, 4.747, 10.443], [4.741, 8.423, 7.742], [9.682, 5.303, 16.782], [8.551, 7.346, 13.168], [5.104, 2.772, 8.844], [2.012, 2.142, 15.582], [5.697, 9.625, 5.665], [1.774, 3.389, 8.198], [2.006, 5.652, 11.717], [5.662, 4.224, 6.73], [7.753, 0.95, 12.316], [3.788, 7.325, 8.498], [5.966, 8.831, 10.134], [4.37, 4.454, 24.176], [7.87, 9.707, 24.194], [6.12, 1.79, 23.079], [7.87, 0.675, 22.801], [2.584, 7.188, 20.975], [9.619, 9.087, 15.997], [6.122, 8.413, 24.563], [4.371, 3.202, 22.591], [7.874, 8.456, 22.608], [4.254, 10.147, 13.028], [7.834, 4.822, 18.641], [6.118, 5.602, 24.608], [6.117, 0.356, 24.615], [6.07, 2.04, 20.901], [0.898, 0.942, 15.801], [2.663, 5.85, 18.751], [4.277, 8.384, 20.454], [7.643, 8.618, 16.344], [6.162, 7.691, 20.872], [4.37, 0.674, 22.794], [9.5, 5.923, 18.948], [0.854, 3.307, 20.41], [4.37, 9.709, 24.191], [0.87, 0.676, 22.794], [0.87, 4.456, 24.181], [7.72, 3.581, 20.397], [4.372, 8.454, 22.607], [6.194, 0.828, 18.803], [7.869, 4.454, 24.179], [4.179, 7.534, 13.595], [2.62, 0.359, 24.612], [8.069, 7.173, 14.68], [6.579, 10.172, 17.239], [2.963, 1.884, 14.352], [2.622, 7.044, 23.088], [9.617, 3.162, 24.554], [9.558, 2.105, 20.984], [1.568, 9.574, 18.594], [4.456, 3.456, 20.607], [0.982, 8.443, 20.403], [9.623, 8.415, 24.564], [8.014, 8.417, 20.403], [7.815, 2.16, 18.928], [2.56, 9.74, 20.899], [7.871, 5.93, 22.796], [9.619, 1.793, 23.083], [5.894, 8.763, 15.112], [9.622, 7.046, 23.089], [2.622, 5.603, 24.609], [0.835, 1.651, 19.201], [9.851, 9.674, 20.466], [4.323, 2.105, 18.978], [2.628, 2.021, 20.975], [2.621, 3.163, 24.546], [0.866, 3.202, 22.597], [9.621, 0.358, 24.615], [2.62, 1.792, 23.077], [7.87, 3.203, 22.594], [4.589, 10.116, 19.38], [9.62, 5.603, 24.609], [0.872, 5.927, 22.795], [9.635, 4.54, 20.472], [0.871, 8.453, 22.607], [9.406, 0.822, 19.45], [0.87, 9.709, 24.19], [6.121, 7.045, 23.087], [6.119, 3.161, 24.548], [2.666, 0.568, 19.468], [5.992, 4.608, 20.558], [3.726, 7.238, 16.351], [4.372, 5.928, 22.79], [2.62, 8.415, 24.561], [9.606, 7.161, 20.866], [6.485, 6.9, 16.755], [3.004, 1.999, 16.919], [3.952, 4.432, 17.891], [1.758, 5.887, 16.777], [8.428, 7.709, 18.511], [7.336, 4.496, 16.361], [2.642, 4.492, 20.307], [5.146, 0.748, 14.955], [2.407, 0.709, 11.496], [9.564, 0.695, 15.678], [1.326, 8.355, 16.594], [4.005, 7.224, 18.895], [7.58, 6.324, 12.136], [5.182, 7.129, 11.517], [5.534, 5.405, 14.842], [0.877, 7.015, 18.896], [5.166, 7.067, 15.427], [7.511, 10.266, 19.842], [5.643, 2.534, 16.865], [9.325, 0.512, 17.472], [0.957, 7.46, 11.043], [1.126, 3.5, 15.829]]}, "structure_after_r2SCAN": {"cell_angstrom": [10.5, 10.5, 30.0], "elements": "Si O O O O O Si Si Si O O Si O O O O Si O Si O O Si Si O O O Si O O Si O O Si Si O Si O Si O O Si Si Si O O O O O Si O O O O O O O O O Si O O O Si O Si O Si O O O Si O Hf Hf Hf O O O O O O O O O O O O Hf Hf Hf O O Hf Hf Hf O Hf Hf O Hf Hf O O O O O Hf O O O Hf Hf O Hf O O O Hf O Hf O O O O O O O O Hf O O O O O O Hf Hf Hf O Hf O O O O O O O O O O Pm O Pm Pm W Pm O O Pm O O W O O O Pm O", "tags": "11100010111010010101100000010100011110001100100101010010101101101001010122221122211221111112112221212121112211112111221221111222221221212221112211111111111111111111111", "positions_angstrom": [[7.875, 4.714, 11.163], [8.985, 5.148, 10.025], [3.926, -0.017, 9.644], [1.648, 9.165, 5.762], [3.771, 7.743, 5.385], [7.476, 1.032, 6.026], [3.383, 8.686, 13.297], [8.667, 5.42, 8.439], [4.002, 2.471, 16.936], [9.693, -0.063, 13.336], [6.419, 2.133, 13.882], [5.131, 8.196, 6.172], [10.04, 6.961, 12.501], [7.151, 5.95, 8.319], [3.136, 3.356, 7.328], [7.916, 8.521, 12.34], [9.757, 3.975, 6.416], [2.308, 2.71, 11.199], [4.71, 3.02, 7.3], [2.073, 8.739, 12.348], [1.862, 4.501, 9.358], [0.182, 9.459, 6.378], [2.316, 7.725, 6.081], [6.136, 0.165, 8.048], [9.752, 8.157, 6.041], [8.655, 4.036, 7.605], [6.038, 0.501, 6.488], [0.486, 3.816, 17.839], [9.465, 2.635, 5.611], [2.478, 4.245, 10.893], [4.958, 1.707, 6.362], [1.26, 6.576, 5.662], [10.224, 6.617, 6.226], [0.392, 4.172, 16.202], [3.046, 9.053, 14.837], [5.28, 3.501, 10.286], [7.612, 10.013, 14.472], [5.891, 5.716, 7.33], [1.317, 1.88, 8.629], [0.708, 3.971, 7.133], [5.29, 9.889, 9.185], [6.909, 2.144, 12.374], [0.189, 0.71, 8.788], [9.818, 6.382, 7.798], [8.824, 1.735, 15.484], [0.458, 9.828, 7.954], [9.933, 0.17, 5.663], [5.684, 2.341, 11.322], [9.016, 1.282, 6.379], [4.114, 4.512, 10.735], [6.062, 6.858, 6.156], [0.293, 0.244, 10.307], [9.345, 1.273, 8.0], [4.539, 5.926, 8.221], [3.545, 7.466, 10.053], [2.402, 7.455, 7.691], [8.033, 3.343, 12.013], [9.585, 5.311, 5.488], [8.177, 10.018, 12.904], [6.489, 4.599, 10.335], [4.741, 8.423, 7.742], [9.351, 4.674, 16.136], [8.559, 7.11, 12.992], [5.104, 2.772, 8.844], [1.758, 1.657, 14.906], [5.697, 9.625, 5.665], [1.774, 3.389, 8.198], [1.892, 5.413, 11.806], [5.662, 4.224, 6.73], [7.504, 0.668, 12.008], [3.788, 7.325, 8.498], [6.088, 8.808, 9.999], [4.002, 3.908, 23.524], [7.502, 9.16, 23.542], [5.751, 1.244, 22.427], [7.502, 0.128, 22.15], [2.24, 6.638, 20.32], [9.797, 8.643, 15.437], [5.753, 7.866, 23.911], [4.003, 2.655, 21.939], [7.505, 7.91, 21.957], [4.438, 9.775, 12.697], [7.54, 4.29, 18.054], [5.749, 5.055, 23.956], [5.748, -0.191, 23.963], [5.698, 1.503, 20.228], [0.773, 0.438, 15.49], [2.297, 5.337, 18.148], [3.906, 7.874, 19.794], [7.604, 8.205, 16.046], [5.784, 7.161, 20.189], [4.002, 0.128, 22.142], [9.183, 5.383, 18.317], [0.512, 2.764, 19.762], [4.001, 9.162, 23.539], [0.501, 0.129, 22.143], [0.501, 3.909, 23.529], [7.42, 3.066, 19.761], [4.004, 7.908, 21.955], [5.835, 0.401, 18.3], [7.5, 3.908, 23.527], [4.123, 7.202, 13.136], [2.252, -0.188, 23.96], [8.137, 6.916, 14.515], [6.118, 9.716, 16.719], [2.368, 1.27, 13.507], [2.253, 6.498, 22.436], [9.248, 2.616, 23.902], [9.216, 1.569, 20.339], [1.232, 9.054, 17.973], [4.095, 2.96, 19.966], [0.615, 7.907, 19.758], [9.255, 7.868, 23.912], [7.654, 7.917, 19.798], [7.545, 1.636, 18.323], [2.186, 9.199, 20.297], [7.502, 5.383, 22.144], [9.251, 1.246, 22.431], [5.893, 8.222, 14.643], [9.253, 6.499, 22.437], [2.253, 5.057, 23.957], [0.471, 1.128, 18.514], [9.5, 9.15, 19.861], [3.858, 1.595, 18.348], [2.235, 1.487, 20.341], [2.253, 2.616, 23.895], [0.497, 2.656, 21.945], [9.253, -0.189, 23.964], [2.252, 1.245, 22.425], [7.501, 2.656, 21.942], [4.23, 9.644, 18.835], [9.251, 5.056, 23.957], [0.503, 5.381, 22.143], [9.344, 4.023, 19.847], [0.502, 7.907, 21.955], [9.074, 0.268, 18.8], [0.502, 9.163, 23.538], [5.752, 6.499, 22.435], [5.75, 2.614, 23.896], [2.307, 0.028, 18.877], [5.656, 4.07, 19.944], [3.551, 6.464, 15.607], [4.003, 5.381, 22.138], [2.252, 7.869, 23.909], [9.232, 6.626, 20.221], [6.259, 6.483, 16.452], [3.005, 1.608, 15.988], [3.685, 3.97, 17.335], [1.414, 5.424, 16.17], [8.19, 7.275, 17.891], [7.227, 3.67, 15.762], [2.297, 3.971, 19.701], [5.212, 0.116, 14.735], [2.369, 0.539, 11.371], [9.484, 0.08, 15.276], [1.442, 7.862, 16.038], [3.429, 6.933, 18.11], [7.6, 6.031, 12.091], [5.479, 7.179, 11.37], [5.756, 4.966, 14.29], [0.526, 6.497, 18.258], [5.174, 6.53, 14.998], [7.151, 9.756, 19.267], [5.525, 2.044, 16.536], [8.71, -0.411, 16.925], [1.14, 7.238, 11.015], [0.898, 3.016, 15.184]]}, "notes_on_the_results": {"known_limit": "Where our DFT code holds a lanthanide's 4f shell in the core, it uses pslibrary's PAW files with an added f projector. That projector was set by agreement with VASP, so a repeat in VASP isn't wholly independent. "}, "run_times": ["melt and quench of 2 cells with the learned potential PET-MAD, 64 runs (167 atoms): 3,200 to 5,192 s each on 4 vCPUs (AMD EPYC, Intel Xeon).", "r²SCAN relaxation in our DFT code, 128 runs (167 atoms): 168 to 844 s each on 16 vCPUs (AMD EPYC, Intel Xeon).", "HSE06 single point in our DFT code, 4 runs (167 atoms): 476 to 1,114 s each on 16 vCPUs (AMD EPYC, Intel Xeon)."]}